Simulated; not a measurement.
{"material": "amorphous Er₀.₇Si₀.₃O₁.₆₅ on monolayer WS₂", "family": "amorphous insulators on monolayer channels", "design": {"channel": "WS2", "host": "Er", "guest": "Si", "share": 0.3, "nitrogen": 0}, "what": "one periodic stack of amorphous Er₀.₇Si₀.₃O₁.₆₅ and monolayer WS₂, with two interfaces", "formula": "Er30W12H8O75S24Si13", "method": "A stack is periodic, with one perfect trigonal prismatic sheet of 12 formula units between the two faces of a film of the insulator. The film was melted and quenched alone by the learned potential PET-MAD, with every mass set to 25 u, and four hydrogens on each face, which extra anions balance (two H₂O in an oxide). Restraints kept it within 21 Å, the anions apart, and each hydrogen on an anion near its face. That potential, with D3's dispersion, laid the sheet on the film and set the stack's height. Then r²SCAN+rVV10 relaxed its atoms for up to about eight steps at Γ, and r²SCAN at one other k-point lined up the sheet and the film's middle by the potentials at their atoms. The insulator's edges are medians over 6 cells of the glass alone, which PET-MAD quenched and r²SCAN relaxed. They are from PBE0 with 1/ε∞ of exact exchange, in one snapshot of PET-MAD's zero-point and 300 K vibrations. The sheet is cut from the 2H crystal, as r²SCAN+rVV10 relaxes that. Its edges are the free sheet's in HSE06, each moved as spin–orbit coupling moves r²SCAN's. The code is our DFT code, but for the crystal, the spin–orbit shifts and the glass's ε∞, which are VASP's.", "check_against_measurements": {"summary": "This method failed its check, against 20 barriers for holes by photoemission on MoS₂ and WS₂ of one or more layers. A change of insulator was 1.31 eV off (root mean square), where 0.5 was allowed and predicting no change gives 1.28. The values were 1.0 eV off, and the worst, one each of TiO₂ and ZnO, 2.5 eV. Three changes of channel on silica were 0.95 eV off, against 0.57. Six conduction edges by internal photoemission were from 0.4 eV too low to 1.4 eV too high. These figures are from before hydrogen was tethered to the anions in the melt. The channel's gap, which the barrier for electrons subtracts, is unchecked, as are the density, the permittivity and the bonds.", "properties": {}}, "known_limit": "Where our DFT code holds a lanthanide's 4f shell in the core, it uses pslibrary's PAW files with an added f projector. That projector was set by agreement with VASP, so a repeat in VASP isn't wholly independent.", "caveats": ["The barriers rest on the dipoles of the film's faces, which the potential and the assumed amount of hydrogen set, and the standard errors leave that out. The potential feels no long-range field, and nothing keeps a film unpolarised. So a stack's barriers are for the film's middle, between faces whose own can differ by 2 eV. An insulator that is grown on a sheet may meet it quite differently, and its screening of the sheet's gap isn't included.", "A stack has a gap if r²SCAN gives it over 0.3 eV at its one k-point. The others are averaged in, and the mean is unsound if they are the majority.", "The learned potential treated Er as Y. DFT has Er with its 4f shell in the core, so the edges leave out any 4f levels.", "By our own rule, a cell is partly crystallised if its cations' strongest Bragg peak is over half a perfect crystal's. Glassy ones have 0.15 to 0.4 of it, and some lie between.", "The hybrid's gaps of these glasses can miss those of real films by about 2 eV either way. Silica's is 9.9 eV against a measured 8.9 (Afanas'ev and Stesmans, 2000).", "The quick quench leaves defects in some films, such as molecules of water, or silicon with under four anions."], "this_stack": {"electron_barrier_ev": 2.276, "hole_barrier_ev": 2.115, "r2scan_gap_at_one_k_point_ev": 2.429}, "mean_of_all_stacks": {"electron_barrier_ev": 2.783, "hole_barrier_ev": 1.609, "percent_with_a_gap": 100.0}, "partly_crystallised": false, "strongest_bragg_peak_of_the_cations": 0.364, "closest_pair_across_without_hydrogen": {"atoms": "S–O", "angstrom": 2.9}, "hydrogens_on_no_anion": 0, "quench_ps": 15.0, "structure_from_learned_potential": {"lattice_angstrom": [[10.97, 0.0, 0.0], [-5.485, 9.5, 0.0], [0.0, 0.0, 24.181]], "sites_fractional": [["W", 0.1661, 0.6805, 0.0585], ["S", 0.8319, 0.3478, 0.9927], ["S", 0.8313, 0.3459, 0.1218], ["W", 0.3325, 0.013, 0.0568], ["S", 0.9999, 0.6842, 0.9968], ["S", 0.9983, 0.6799, 0.1234], ["W", 0.1653, 0.1809, 0.0567], ["S", 0.8318, 0.8459, 0.9931], ["S", 0.8293, 0.8464, 0.123], ["W", 0.3317, 0.5134, 0.0569], ["S", 0.9974, 0.179, 0.9928], ["S", 0.9988, 0.1805, 0.1214], ["W", 0.4982, 0.8462, 0.057], ["S", 0.1645, 0.5142, 0.9927], ["S", 0.1652, 0.5123, 0.122], ["W", 0.4985, 0.3467, 0.0565], ["S", 0.1639, 0.0121, 0.9929], ["S", 0.1661, 0.0152, 0.1207], ["W", 0.6647, 0.6797, 0.0575], ["S", 0.3315, 0.3468, 0.992], ["S", 0.3322, 0.3469, 0.1213], ["W", 0.8306, 0.0122, 0.0574], ["S", 0.4985, 0.6794, 0.9924], ["S", 0.4972, 0.6794, 0.1219], ["W", 0.6647, 0.179, 0.0566], ["S", 0.3301, 0.8454, 0.9924], ["S", 0.3326, 0.8477, 0.1221], ["W", 0.8308, 0.5134, 0.0584], ["S", 0.4983, 0.1796, 0.9919], ["S", 0.499, 0.1808, 0.1209], ["W", 0.9965, 0.8475, 0.0591], ["S", 0.6665, 0.5141, 0.9927], ["S", 0.6631, 0.512, 0.1221], ["W", 0.9983, 0.3465, 0.057], ["S", 0.6648, 0.0123, 0.9922], ["S", 0.664, 0.0132, 0.1218], ["Er", 0.8583, 0.4284, 0.5901], ["O", 0.7927, 0.0034, 0.7076], ["O", 0.4748, 0.1772, 0.5483], ["Er", 0.2607, 0.3044, 0.6962], ["Si", 0.5564, 0.5818, 0.8256], ["O", 0.6645, 0.2731, 0.2521], ["O", 0.7302, 0.3707, 0.5068], ["O", 0.7523, 0.5964, 0.4316], ["O", 0.5148, 0.744, 0.6204], ["O", 0.2673, 0.4892, 0.7469], ["Si", 0.3369, 0.5224, 0.3028], ["Er", 0.9559, 0.8125, 0.6221], ["O", 0.1958, 0.2372, 0.4964], ["O", 0.52, 0.4298, 0.5217], ["O", 0.651, 0.2268, 0.8246], ["Er", 0.407, 0.4512, 0.4502], ["O", 0.5567, 0.5029, 0.7677], ["O", 0.7733, 0.2478, 0.6453], ["O", 0.2989, 0.0401, 0.8486], ["O", 0.8829, 0.4481, 0.3204], ["Si", 0.0757, 0.6613, 0.4283], ["Er", 0.9072, 0.1536, 0.6273], ["O", 0.8617, 0.7819, 0.3234], ["O", 0.1138, 0.3367, 0.647], ["Si", 0.1319, 0.2109, 0.4347], ["Er", 0.7428, 0.3888, 0.4085], ["O", 0.4007, 0.4529, 0.3495], ["O", 0.9368, 0.5976, 0.661], ["O", 0.3256, 0.066, 0.3234], ["O", 0.2156, 0.2208, 0.7847], ["O", 0.4305, 0.8488, 0.5458], ["Er", 0.4576, 0.7829, 0.461], ["O", 0.9637, 0.1427, 0.432], ["Er", 0.2066, 0.7909, 0.5392], ["O", 0.9905, 0.2713, 0.8672], ["Er", 0.01, 0.3487, 0.3486], ["O", 0.0045, 0.9545, 0.6975], ["Er", 0.9234, 0.9787, 0.363], ["Er", 0.9961, 0.7022, 0.293], ["O", 0.2641, 0.6716, 0.6722], ["Er", 0.3037, 0.8853, 0.694], ["Er", 0.8557, 0.0239, 0.5088], ["Er", 0.1313, 0.9881, 0.7813], ["O", 0.1106, 0.5368, 0.8223], ["Er", 0.7107, 0.1578, 0.7388], ["O", 0.4545, 0.9869, 0.2474], ["O", 0.8428, 0.8341, 0.7792], ["O", 0.3292, 0.5419, 0.5163], ["O", 0.8989, 0.3464, 0.7541], ["O", 0.1908, 0.1333, 0.3956], ["Er", 0.0831, 0.5527, 0.7313], ["O", 0.0044, 0.8262, 0.8505], ["O", 0.3112, 0.1318, 0.2295], ["Er", 0.6455, 0.6422, 0.3525], ["O", 0.4208, 0.4947, 0.6518], ["O", 0.8898, 0.8707, 0.4534], ["O", 0.1557, 0.7836, 0.7625], ["Er", 0.5234, 0.2088, 0.6382], ["O", 0.1751, 0.8554, 0.2495], ["O", 0.749, 0.1962, 0.3866], ["Si", 0.5446, 0.8978, 0.5974], ["O", 0.1804, 0.3732, 0.4162], ["O", 0.9961, 0.6983, 0.4799], ["O", 0.4245, 0.4723, 0.8612], ["O", 0.7507, 0.7399, 0.6782], ["Er", 0.5915, 0.5805, 0.5893], ["O", 0.2366, 0.9694, 0.492], ["Si", 0.5051, 0.8493, 0.8136], ["O", 0.9862, 0.4868, 0.4245], ["O", 0.8127, 0.5587, 0.2421], ["O", 0.3251, 0.2052, 0.6344], ["O", 0.654, 0.9962, 0.8266], ["O", 0.6477, 0.4359, 0.3323], ["O", 0.71, 0.6479, 0.8568], ["O", 0.5385, 0.6623, 0.4267], ["Si", 0.6601, 0.027, 0.3972], ["O", 0.6033, 0.2876, 0.7226], ["Er", 0.459, 0.666, 0.7121], ["O", 0.0434, 0.18, 0.3164], ["O", 0.3362, 0.0763, 0.7356], ["O", 0.6713, 0.9776, 0.4608], ["Si", 0.5608, 0.3077, 0.5078], ["O", 0.6643, 0.4436, 0.6218], ["Er", 0.1627, 0.7434, 0.853], ["O", 0.4693, 0.8678, 0.7493], ["Er", 0.7366, 0.5152, 0.7105], ["O", 0.9533, 0.5727, 0.8944], ["O", 0.5034, 0.9868, 0.6411], ["O", 0.0969, 0.7561, 0.376], ["Er", 0.3375, 0.0389, 0.4131], ["O", 0.486, 0.9589, 0.3981], ["O", 0.2031, 0.5344, 0.322], ["Er", 0.0918, 0.4238, 0.4936], ["O", 0.9905, 0.0126, 0.5802], ["Si", 0.8572, 0.7195, 0.821], ["Er", 0.2095, 0.398, 0.8291], ["O", 0.8609, 0.5921, 0.7878], ["Si", 0.8391, 0.8863, 0.7163], ["O", 0.1778, 0.8921, 0.6113], ["O", 0.936, 0.2542, 0.5438], ["O", 0.4861, 0.6786, 0.2957], ["O", 0.8071, 0.7055, 0.5427], ["O", 0.713, 0.9441, 0.3566], ["O", 0.708, 0.9815, 0.5795], ["Er", 0.2647, 0.5401, 0.6057], ["O", 0.5431, 0.7197, 0.8044], ["Er", 0.8762, 0.3866, 0.8422], ["O", 0.0879, 0.5564, 0.5621], ["Si", 0.8533, 0.7173, 0.4762], ["O", 0.3023, 0.4154, 0.2525], ["Er", 0.2646, 0.2373, 0.3037], ["O", 0.2236, 0.6944, 0.4566], ["Er", 0.4657, 0.2382, 0.7968], ["Er", 0.2252, 0.1028, 0.5591], ["Si", 0.7463, 0.4278, 0.2829], ["O", 0.3844, 0.8039, 0.8577], ["Si", 0.3157, 0.9977, 0.2629], ["O", 0.5063, 0.2669, 0.4422], ["H", 0.5411, 0.0746, 0.2547], ["H", 0.2668, 0.1104, 0.1934], ["H", 0.6779, 0.2807, 0.2126], ["H", 0.4846, 0.7636, 0.2868], ["H", 0.9509, 0.1863, 0.8888], ["H", 0.8954, 0.599, 0.9151], ["H", 0.2809, 0.056, 0.8862], ["H", 0.6396, 0.0748, 0.8402]]}, "structure_after_r2scan": {"lattice_angstrom": [[10.97, 0.0, 0.0], [-5.485, 9.5, 0.0], [0.0, 0.0, 24.181]], "sites_fractional": [["W", 0.1259, 0.7156, 0.0569], ["S", 0.7933, 0.3833, 0.9915], ["S", 0.7919, 0.3813, 0.121], ["W", 0.293, 0.0491, 0.0554], ["S", 0.9584, 0.7178, 0.9935], ["S", 0.959, 0.716, 0.1222], ["W", 0.1266, 0.2172, 0.0563], ["S", 0.7924, 0.8822, 0.9916], ["S", 0.7919, 0.8832, 0.1218], ["W", 0.2935, 0.5493, 0.0573], ["S", 0.9594, 0.2164, 0.9915], ["S", 0.9594, 0.216, 0.1213], ["W", 0.4594, 0.8823, 0.0559], ["S", 0.1285, 0.5495, 0.9925], ["S", 0.1261, 0.5493, 0.1221], ["W", 0.4593, 0.3829, 0.0559], ["S", 0.1249, 0.0493, 0.9914], ["S", 0.1269, 0.0504, 0.1206], ["W", 0.626, 0.7158, 0.0568], ["S", 0.2924, 0.3835, 0.9912], ["S", 0.2934, 0.3822, 0.1216], ["W", 0.7924, 0.0492, 0.0562], ["S", 0.4595, 0.7148, 0.9916], ["S", 0.4599, 0.7171, 0.1217], ["W", 0.626, 0.2153, 0.0555], ["S", 0.2913, 0.8806, 0.9907], ["S", 0.2933, 0.8832, 0.1207], ["W", 0.7918, 0.5492, 0.0571], ["S", 0.4595, 0.2164, 0.9905], ["S", 0.4605, 0.2162, 0.1202], ["W", 0.9584, 0.8831, 0.0571], ["S", 0.6265, 0.5498, 0.9916], ["S", 0.6248, 0.5484, 0.1218], ["W", 0.9601, 0.383, 0.0565], ["S", 0.6261, 0.0485, 0.9907], ["S", 0.6257, 0.0493, 0.1208], ["Er", 0.8724, 0.4225, 0.5912], ["O", 0.8143, 0.005, 0.7059], ["O", 0.4846, 0.1709, 0.5479], ["Er", 0.274, 0.296, 0.6931], ["Si", 0.5668, 0.5706, 0.8226], ["O", 0.6696, 0.2534, 0.2571], ["O", 0.7434, 0.3645, 0.5105], ["O", 0.7645, 0.5824, 0.4353], ["O", 0.5282, 0.733, 0.6187], ["O", 0.2772, 0.4815, 0.7421], ["Si", 0.3507, 0.5048, 0.3102], ["Er", 0.9695, 0.8015, 0.6235], ["O", 0.2138, 0.2239, 0.4993], ["O", 0.536, 0.4291, 0.5258], ["O", 0.6724, 0.228, 0.8213], ["Er", 0.4134, 0.4404, 0.4554], ["O", 0.5738, 0.4764, 0.7706], ["O", 0.7931, 0.2416, 0.645], ["O", 0.3128, 0.0294, 0.8436], ["O", 0.8923, 0.4294, 0.3244], ["Si", 0.0846, 0.647, 0.4305], ["Er", 0.9211, 0.1441, 0.6246], ["O", 0.8625, 0.7661, 0.3282], ["O", 0.1276, 0.3252, 0.6443], ["Si", 0.1436, 0.1963, 0.4386], ["Er", 0.7578, 0.3792, 0.4123], ["O", 0.4105, 0.4329, 0.3574], ["O", 0.9526, 0.5912, 0.6594], ["O", 0.3331, 0.0505, 0.3273], ["O", 0.2254, 0.2137, 0.7807], ["O", 0.4412, 0.8353, 0.5446], ["Er", 0.4667, 0.7728, 0.4605], ["O", 0.975, 0.1231, 0.4354], ["Er", 0.2196, 0.7792, 0.5394], ["O", 0.9872, 0.2638, 0.8471], ["Er", 0.022, 0.336, 0.3535], ["O", 0.0196, 0.9447, 0.6966], ["Er", 0.9263, 0.9643, 0.3663], ["Er", 0.9926, 0.6875, 0.2968], ["O", 0.2799, 0.6675, 0.6675], ["Er", 0.3175, 0.8809, 0.6903], ["Er", 0.8664, 0.0079, 0.5104], ["Er", 0.1457, 0.9844, 0.7778], ["O", 0.1227, 0.5329, 0.8152], ["Er", 0.7339, 0.1608, 0.7374], ["O", 0.4495, 0.9743, 0.2453], ["O", 0.8568, 0.8358, 0.7786], ["O", 0.3304, 0.527, 0.5164], ["O", 0.8922, 0.377, 0.746], ["O", 0.2065, 0.1232, 0.399], ["Er", 0.1031, 0.5553, 0.7262], ["O", 0.0215, 0.8255, 0.8482], ["O", 0.2952, 0.1096, 0.2345], ["Er", 0.6547, 0.6193, 0.3598], ["O", 0.4309, 0.4846, 0.6509], ["O", 0.8975, 0.8557, 0.4558], ["O", 0.1662, 0.774, 0.7567], ["Er", 0.5363, 0.1982, 0.6358], ["O", 0.1708, 0.837, 0.2543], ["O", 0.7636, 0.1889, 0.3941], ["Si", 0.5568, 0.8871, 0.5959], ["O", 0.1865, 0.3576, 0.4208], ["O", 0.0099, 0.6879, 0.4829], ["O", 0.4283, 0.4729, 0.8577], ["O", 0.7655, 0.7356, 0.6767], ["Er", 0.6128, 0.5722, 0.5956], ["O", 0.2518, 0.9585, 0.4932], ["Si", 0.5171, 0.8376, 0.8077], ["O", 0.9954, 0.4719, 0.4288], ["O", 0.8188, 0.5376, 0.2455], ["O", 0.3388, 0.1925, 0.6348], ["O", 0.6661, 0.9873, 0.8197], ["O", 0.661, 0.4214, 0.3375], ["O", 0.7196, 0.6492, 0.8557], ["O", 0.5485, 0.6491, 0.4311], ["Si", 0.6722, 0.0192, 0.4016], ["O", 0.6088, 0.2606, 0.72], ["Er", 0.4655, 0.659, 0.7071], ["O", 0.0518, 0.1664, 0.3217], ["O", 0.3443, 0.0633, 0.7346], ["O", 0.6813, 0.9601, 0.4634], ["Si", 0.5746, 0.3063, 0.5102], ["O", 0.6796, 0.4308, 0.6257], ["Er", 0.1796, 0.7407, 0.8453], ["O", 0.4765, 0.8554, 0.7443], ["Er", 0.7634, 0.4847, 0.7144], ["O", 0.9907, 0.5785, 0.8949], ["O", 0.5142, 0.9781, 0.6381], ["O", 0.0921, 0.7295, 0.3765], ["Er", 0.3597, 0.0437, 0.4176], ["O", 0.4983, 0.9538, 0.4024], ["O", 0.2155, 0.5152, 0.3283], ["Er", 0.0993, 0.4111, 0.4954], ["O", 0.0033, 0.0, 0.5804], ["Si", 0.8691, 0.7223, 0.8209], ["Er", 0.2186, 0.3911, 0.822], ["O", 0.8726, 0.5915, 0.7909], ["Si", 0.8535, 0.8816, 0.7145], ["O", 0.1901, 0.8811, 0.6104], ["O", 0.9488, 0.2368, 0.5427], ["O", 0.5015, 0.6599, 0.3044], ["O", 0.8212, 0.6926, 0.5462], ["O", 0.7246, 0.9406, 0.3588], ["O", 0.7214, 0.9722, 0.5797], ["Er", 0.2768, 0.5278, 0.6038], ["O", 0.5553, 0.7076, 0.7959], ["Er", 0.8918, 0.4023, 0.8365], ["O", 0.0982, 0.5437, 0.563], ["Si", 0.8656, 0.7044, 0.4795], ["O", 0.3186, 0.3989, 0.2597], ["Er", 0.2684, 0.2192, 0.3101], ["O", 0.2352, 0.685, 0.4572], ["Er", 0.4802, 0.2247, 0.7933], ["Er", 0.2352, 0.0866, 0.5608], ["Si", 0.7555, 0.4089, 0.2873], ["O", 0.3974, 0.7944, 0.8524], ["Si", 0.3118, 0.9801, 0.2664], ["O", 0.5224, 0.2668, 0.4443], ["H", 0.5368, 0.0591, 0.2549], ["H", 0.2455, 0.0893, 0.1997], ["H", 0.6844, 0.2623, 0.2175], ["H", 0.5056, 0.7476, 0.2955], ["H", 0.936, 0.1678, 0.8598], ["H", 0.9429, 0.6192, 0.9143], ["H", 0.2973, 0.0432, 0.8818], ["H", 0.6532, 0.0619, 0.8375]]}, "definitions": "The barrier for holes is the channel's valence edge less the insulator's, and that for electrons is the insulator's conduction edge less the channel's. By our own rule, the glass's valence edge passes over one filled level for every 20 anions, which in oxides usually puts it 0.2 to 0.7 eV under the highest, and with nitrogen can put it further. Its conduction edge passes over up to as many empty levels that are spread over fewer than ten atoms.", "run_times": ["r²SCAN and HSE06 on the channel in our DFT code, 2 runs (3 to 12 atoms): 22 to 28 s each on 16 vCPUs (AMD EPYC, Intel Xeon).", "melt, quench and vibrations of the glass with PET-MAD, 6 runs (106 atoms): 1,964 to 2,140 s each on 4 vCPUs (AMD EPYC).", "r²SCAN relaxation of the glass in our DFT code, 6 runs (106 atoms): 131 to 493 s each on 16 vCPUs (AMD EPYC, Intel Xeon).", "levels of the glass in our DFT code, once with HSE06 and twice with dielectric-dependent PBE0, 6 runs (106 atoms): 230 to 406 s each on 16 vCPUs (AMD EPYC, Intel Xeon).", "melt and quench of the film with PET-MAD, 16 runs (126 atoms): 1,386 to 2,159 s each on 4 vCPUs (AMD EPYC).", "relaxation of the sheet on the film with PET-MAD and D3, 16 runs (162 atoms): 389 to 537 s each on 4 vCPUs (AMD EPYC).", "r²SCAN+rVV10 relaxation of the stack in our DFT code, 16 runs (162 atoms): 60 to 355 s each on 16 vCPUs (AMD EPYC, Intel Xeon)."]}